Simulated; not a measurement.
{"formula": "Mg2TiO4", "space_group": "Fd-3m", "property": "spin–orbit splittings at the band edges", "method": {"name": "r²SCAN with spin–orbit coupling", "program": "dft", "known_error": "In our tests on 11 semiconductors with no atom heavier than tellurium, r²SCAN's split-off energies were typically 5% under the measured ones (in Carrier and Wei, arXiv:cond-mat/0403409), while its gaps are usually too narrow, and its spin splittings have had only one test against measurement (Sakano et al., arXiv:1205.3005)."}, "notes": ["The bands, and so the gap, were made self-consistent with spin–orbit coupling, with no atom moved.", "The crystal has an inversion, which with time reversal keeps every level twofold, so no band's spins are split.", "The remaining notes are on the crystal's structure and ground state.", "In a wide-gap oxide of Ti, V, Nb, Ta, Mo or W, the gap in r²SCAN is typically 0 to 15% below the measured edge of absorption, by our tests."], "structure": {"origin_choice": 2, "cell": {"a": 8.378}, "sites": [["Mg", "16c", 0, 0, 0], ["Ti", "8b", 0.375, 0.375, 0.375], ["O", "32e", 0.2482, 0.2482, 0.2482]], "relaxed_in": "r²SCAN", "starting_structure": "a calculated one from the Open Quantum Materials Database"}, "values": {"r²SCAN_gap_without_the_coupling_eV": 5.0, "r²SCAN_gap_with_the_coupling_eV": 5.0, "valence_top_at": "X", "conduction_bottom_at": "Γ", "valence_spin_splitting_meV": 0, "valence_spin_splitting_coefficient_α_eV_Å": 0, "conduction_spin_splitting_meV": 0, "conduction_spin_splitting_coefficient_α_eV_Å": 0}, "ground_state": {"method": "r²SCAN", "program": "dft", "energy_above_hull_meV_per_atom": 0, "magnetic_order": "none"}, "notes_on_the_results": {"notes": ["Without the coupling, neither edge is a threefold level that lies clear of the other bands, so no split-off energy is given."]}, "run_times": {"this_property": ["r²SCAN+SOC single point with band energies (14 atoms, 4×4×4 k-mesh, with a search for the band edges over many further k-points): 6 s on 16 vCPUs (AMD EPYC)."]}}